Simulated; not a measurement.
{"formula": "Ag3UI2F6", "space_group": "C2/m", "property": "refractive index and optical absorption", "method": {"name": "r²SCAN+U by independent particles, moved to HSE06's gap, without excitons, local fields, phonons or spin–orbit coupling", "program": "dft", "known_error": "We have no test on magnets, and in our tests on 54 other crystals with direct gaps over 1.2 eV, it missed the refractive index measured below the gap by 3% on average."}, "notes": ["In a magnet one shift for all transitions is crude, and those within an ion's own shell, which colour many such crystals, are missing. With uranium, spin–orbit coupling could lower the edge by anything from almost nothing to about 1.2 eV, and no value from this spectrum is corrected for that. If p, d or f levels of uranium and I form a band edge, spin–orbit coupling mixes them, which can brighten a weak or forbidden transition, though not one that parity forbids, and can shrink the spread between polarisations. r²SCAN+U misplaces the f levels of uranium, so the transitions from or to them are unreliable.", "Spin–orbit coupling, which is left out, splits a partly filled f shell, and may change the gap and this spectrum markedly.", "The onsets share the error of HSE06's gap. We have no test on such magnets, and in our tests on four magnetic dioxides of actinides HSE06 missed the measured gap by 0.3 eV on average.", "The remaining notes are on the crystal's structure and ground state.", "The ground state's moments on uranium are the spins alone, without the orbital moments that spin–orbit coupling brings. The real moments on uranium, and their order, may be quite different, or they may vanish.", "In our tests on UO₂, CeO₂ and CeF₃, the gap in r²SCAN+U was about 1 to 3 eV too narrow (against the measured gaps in Chen and Kaltsoyannis, J. Phys. Chem. C 126, 11426, 2022; Lukens et al., Chemical Science, 2023; and Itoh et al., Journal of Luminescence, 2009).", "With spin–orbit coupling a gap in r²SCAN+U is usually too narrow, so it needn't be nearer the real one than the gap without.", "r²SCAN+U can choose the wrong magnetic order, or give one to a crystal that really has none."], "caution": "The crystal's structure or ground state is in some doubt; see the notes after the results.", "values": {"refractive_index_at_long_wavelengths": 1.88, "electronic_permittivity": 3.54, "refractive_index_at_589_nm": 1.94, "refractive_index_at_589_nm_by_polarisation": {"at 40° from a": 1.86, "along b": 1.95, "at 43° from c": 2.0}, "birefringence_at_long_wavelengths": 0.13, "birefringence_at_589_nm": 0.146, "abbe_number": 19, "onset_of_direct_absorption_at_1_per_μm_eV": 3.18, "onset_above_band_gap_eV": 0.29, "onset_of_direct_absorption_at_10_per_μm_eV": 5.12, "direct_absorption_at_589_nm_per_μm": 0, "efficiency_of_an_ideal_solar_cell_0.5_μm_thick_by_direct_absorption_percent": 3.1}, "structure": {"cell": {"a": 14.505, "b": 7.471, "c": 4.937, "beta": 92.26}, "sites": [["Ag", "2a", 0, 0, 0], ["Ag", "4f", 0.25, 0.25, 0.5], ["U", "2d", 0, 0.5, 0.5], ["I", "4i", 0.1859, 0, 0.1445], ["F", "4i", 0.3782, 0, 0.7094], ["F", "8j", 0.0566, 0.2988, 0.7469]], "relaxed_in": "r²SCAN+U (U = 1 eV on uranium)", "starting_structure": "a calculated one from the Alexandria database"}, "ground_state": {"method": "r²SCAN+U", "program": "dft", "energy_above_hull_meV_per_atom": 16, "magnetic_order": "ferromagnetic", "kind_of_order_is_decided_in_this_method": false}, "notes_on_the_results": {"notes": ["Every transition is moved up by 0.83 eV, which makes the least direct gap 2.89 eV, as in HSE06. That is also its band gap.", "The transition across r²SCAN+U's least direct gap, at Γ, is forbidden or nearly so: its Kane energy 2|p|²/m is under 0.01 eV. The first transition at that point whose mean Kane energy is 1 eV or more lies 2.09 eV higher.", "Some polarisation reaches 1 per μm at 3.16 eV, and at 3.25 eV all of them do, a spread of 0.09 eV. The first polarisation lies along b and the last nearly perpendicular to the bc plane, 90° apart.", "Up to 10 eV, the mean ε₂, smoothed by 0.1 eV, has 6 peaks, of which the lowest in energy and the most prominent are 0.50 at 3.5 eV, 4.9 at 7.0 eV, 4.6 at 8.1 eV and 3.9 at 9.0 eV.", "Sunlight (AM1.5G) offers 2.5 mA/cm² above the band gap of 2.89 eV, of which a film 500 nm thick on a mirror, with no reflection at its front, absorbs 1.3. With only the radiative loss of a perfect absorber with that gap, a film's efficiency would be 3.1%.", "The remaining notes are on the crystal's structure and ground state.", "The magnetic order is undecided, since the lowest states are too close to rank with confidence."]}, "run_times": {"this_property": ["HSE06 single point with band energies, 2 runs (12 atoms, 30 k-points, bands at 4 k-points, spin-polarised): 3.5 to 4.0 min each on 16 vCPUs (Intel Xeon).", "PBEsol+U single point, 2 runs (12 atoms, 9 k-points, spin-polarised): 8 to 10 s each on 4 vCPUs (Intel Xeon).", "PBEsol+U search for the lowest filling of the orbitals (12 atoms, 9 k-points, spin-polarised, light settings): 64 s on 4 vCPUs (Intel Xeon).", "r²SCAN+U single point with independent-particle optics, 2 runs (12 atoms, 144 k-points, spin-polarised): 48 s (1 k-point for the optics, 33 empty bands) and 7.6 min (63 empty bands, k·p interpolation between the k-points) on 16 vCPUs (Intel Xeon).", "Together these used 4.3 vCPU-hours."]}}